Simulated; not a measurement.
{"material": "amorphous SiO₂/largely crystalline HfO₂ with an oxide layer of 75% Bi and 25% La", "family": "dipole layers between amorphous silica and largely crystalline hafnia", "design": {"dopant": "La", "codopant": "Bi", "share": 75}, "added_cations_1e14_per_cm2": {"Bi": 5.44, "La": 1.81}, "method": "Learned potentials made this structure. NEP89 quenched the two films, and PET-MAD relaxed them, and then, with every mass set to 25 u, melted the middle of the stack at 5000 K, held it at 3200 K for 4.5 ps, cooled it to 1400 K in 9 ps and then to 100 K, and relaxed it. r²SCAN at 500 eV (PAW, Γ point, dipole correction) then relaxed it for up to 12 steps, towards 0.12 eV/Å. Atoms tagged 0 stayed where the potentials put them, and those tagged 2 moved as one body. The undoped stacks' and crystalline oxides' values were calculated beforehand in the DFT code, with the same PAW files. A threshold shift is the vacuum step of a blank, which is the same stack with a layer of HfO₂, less this stack's.", "check_against_measurements": "This method missed its check: for six elements, differences between mean shifts were 0.32 V off, where 0.25 was allowed and predicting no change gives 0.44. That supports a large change's direction, and not its size. The other quantities are unchecked. No measured shift was compared for Bi.", "limits": "There is no silicon channel, gate metal or fixed charge, and the layer was put at the interface by hand. The potentials have no explicit long-range electrostatics. PET-MAD's energies favour large dipoles more than r²SCAN's do, so it probably exaggerates differences between layers. The slab's free faces can set its gap. The melt's height is fixed by an assumed volume for each oxide, which the added thickness mostly repeats.", "note": "This is one small glass. Its step scatters from glass to glass by 0.6 to 1.2 V, depending on the layer, so only the mean of many is a prediction. A state's shares are as the DFT code divides it among the atoms, and another division would give other shares.", "zero_of_the_shifts": "The blank only adds HfO₂ to HfO₂, which should shift nothing, yet its vacuum step lies 0.26 ± 0.05 V from that of the stack with no layer, for an unknown cause. So the zero of these shifts is unsure by about that much, and those from the blank were mostly more negative than the measured ones.", "threshold_shift_of_all_cells_V": {"mean": -0.705, "standard_error": 0.06, "cells": 126, "mean_from_the_stack_with_no_layer": -0.448}, "r2SCAN": {"vacuum_step_hafnia_less_silica_eV": -1.795, "slab_gap_eV": 3.796, "highest_filled_state_shares": {"O": 0.88, "Si": 0.03, "Hf": 0.0, "Bi": 0.09, "La": 0.0}, "lowest_empty_state_shares": {"O": 0.47, "Si": 0.02, "Hf": 0.06, "Bi": 0.41, "La": 0.04}, "threshold_shift_V": 1.027, "largest_force_left_eV_per_angstrom": 0.097, "dopants": {"Bi": {"effective_coordination_number": 3.8, "oxygen_bond_angstrom": 2.194, "share_of_its_oxygens_on_Si": 0.48, "share_of_its_oxygens_on_Hf": 0.6}, "La": {"effective_coordination_number": 4.28, "oxygen_bond_angstrom": 2.38, "share_of_its_oxygens_on_Si": 0.38, "share_of_its_oxygens_on_Hf": 0.62}}, "Si_O_Si_bridges": 41, "oxygens_on_one_Si": 14, "O_O_bonds": 0}, "structure_from_the_learned_potentials": {"cell_angstrom": [10.5, 10.5, 30.0], "elements": "O Si Si O O Si Si O O Si O O O O O O Si Si O O O O O Si O O O O O Si O O Si Si Si O O O O O Si O Si O O Si O Si O O O O O O Si Si Si O Si O Si O O O O O Si Si Si O O O O O Hf O O O O O Hf O Hf O Hf O O O O Hf O O O O O Hf O Hf Hf O Hf O O Hf Hf O O O O Hf O O Hf O O Hf Hf O Hf Hf O Hf Hf O O O Hf O O O O Hf O Hf O O Hf Hf O O O O O O O O O Bi Bi Bi O O O O O La Bi Bi O O O O La Bi", "tags": "10001001011011011111001100001111101001110010110010011001110010110010011122221221212122121122222112222121121211221221121211111121211221122211111111111111111111111111", "positions_angstrom": [[1.35, 3.378, 11.073], [0.858, 0.258, 6.796], [0.683, 7.931, 6.448], [0.767, 7.976, 8.078], [7.076, 2.297, 13.511], [5.648, 7.048, 6.702], [1.409, 3.101, 6.861], [4.738, 6.059, 12.941], [6.904, 7.275, 5.65], [4.515, 2.629, 10.134], [0.297, 7.342, 13.723], [8.52, 2.298, 8.323], [5.672, 1.875, 9.251], [8.423, 6.519, 14.426], [2.857, 6.079, 8.168], [0.455, 1.259, 10.26], [3.849, 7.103, 13.853], [5.718, 1.696, 12.777], [8.834, 7.496, 11.91], [1.847, 8.811, 10.451], [10.346, 3.455, 6.603], [1.143, 9.414, 5.914], [5.182, 2.727, 11.627], [9.228, 7.655, 13.518], [4.306, 6.373, 6.047], [8.108, 4.556, 7.102], [7.948, 8.412, 7.735], [8.141, 2.042, 5.85], [5.953, 8.116, 11.9], [7.266, 2.378, 9.399], [9.885, 5.232, 11.301], [2.035, 5.779, 10.643], [5.586, 6.546, 11.62], [8.178, 8.204, 6.114], [5.648, 9.55, 11.189], [1.36, 10.481, 8.319], [1.685, 6.778, 5.92], [3.15, 1.741, 10.187], [6.404, 9.492, 9.749], [1.898, 10.491, 12.577], [8.206, 0.493, 6.404], [6.148, 6.028, 7.851], [8.18, 2.109, 14.694], [6.993, 0.261, 7.499], [1.337, 4.719, 13.089], [2.669, 9.342, 11.773], [1.627, 2.932, 8.448], [8.802, 3.104, 6.927], [9.884, 9.384, 9.757], [5.395, 8.51, 7.432], [6.852, 3.969, 9.353], [7.938, 1.704, 10.68], [4.588, 6.476, 10.328], [9.749, 0.4, 6.918], [2.838, 5.842, 6.574], [1.623, 2.265, 9.924], [8.539, 6.15, 11.024], [7.009, 5.737, 11.568], [6.639, 9.308, 8.167], [1.596, 1.596, 6.228], [0.977, 4.878, 11.51], [2.412, 4.269, 6.288], [4.077, 9.787, 11.071], [8.882, 9.151, 14.038], [9.667, 7.594, 5.925], [8.064, 9.692, 5.409], [3.352, 5.6, 9.671], [0.899, 9.18, 9.169], [7.376, 5.182, 8.419], [8.331, 6.111, 9.401], [4.508, 1.512, 13.808], [3.982, 4.096, 9.647], [4.546, 6.565, 22.78], [4.216, 8.314, 24.59], [3.067, 10.064, 24.165], [7.024, 4.815, 24.544], [3.071, 1.559, 20.622], [9.469, 8.317, 24.588], [7.067, 10.068, 22.585], [7.232, 8.604, 16.734], [0.403, 1.315, 23.058], [5.559, 5.069, 20.86], [5.66, 4.814, 23.066], [2.752, 8.41, 17.268], [3.07, 3.064, 24.162], [1.772, 4.82, 24.541], [1.789, 0.459, 15.75], [7.073, 6.559, 22.583], [10.116, 6.391, 18.522], [10.138, 10.444, 19.365], [4.543, 3.065, 22.772], [4.542, 10.067, 22.78], [9.794, 6.568, 22.775], [1.771, 1.315, 24.531], [9.468, 4.82, 24.591], [4.385, 6.679, 20.48], [0.061, 8.086, 20.547], [8.323, 6.565, 24.168], [5.658, 1.317, 23.069], [9.466, 1.31, 24.586], [8.322, 3.066, 24.173], [4.742, 10.206, 16.246], [1.818, 3.069, 22.578], [1.625, 3.07, 20.416], [6.438, 10.029, 20.332], [7.073, 3.065, 22.586], [8.166, 9.742, 19.443], [9.794, 3.069, 22.782], [0.332, 1.357, 20.734], [3.924, 6.731, 16.838], [9.788, 10.065, 22.77], [7.027, 8.314, 24.536], [2.731, 3.867, 17.397], [1.818, 10.062, 22.577], [1.822, 6.564, 22.578], [4.692, 2.201, 19.429], [1.281, 7.678, 18.574], [4.212, 1.319, 24.59], [9.574, 6.222, 20.467], [3.07, 6.564, 24.166], [4.891, 7.535, 15.084], [8.405, 7.756, 18.009], [6.69, 5.096, 19.163], [0.494, 4.79, 20.949], [5.924, 1.331, 20.934], [2.174, 5.954, 17.61], [0.409, 4.819, 23.063], [8.508, 4.516, 19.765], [1.775, 8.317, 24.535], [4.393, 4.812, 16.688], [3.363, 3.852, 19.579], [8.321, 10.064, 24.167], [7.024, 1.319, 24.545], [3.1, 10.48, 17.137], [1.647, 9.974, 18.949], [4.214, 4.81, 24.585], [0.407, 8.318, 23.06], [5.656, 8.316, 23.066], [9.741, 1.708, 14.334], [5.412, 8.356, 20.942], [3.524, 1.942, 17.741], [9.743, 1.137, 17.908], [0.987, 3.357, 18.523], [3.148, 8.168, 12.869], [5.094, 6.598, 18.624], [8.248, 3.532, 15.55], [7.645, 5.776, 17.293], [6.962, 5.31, 15.308], [0.819, 5.616, 14.877], [9.949, 10.411, 15.656], [1.841, 3.553, 15.678], [2.792, 6.414, 14.899], [2.658, 7.426, 20.005], [7.757, 0.847, 15.66], [4.843, 10.49, 19.111], [9.331, 3.419, 17.869], [3.05, 9.937, 20.625], [9.464, 0.282, 11.249], [10.132, 8.845, 17.811], [6.21, 0.224, 12.171], [6.231, 3.255, 18.642], [7.764, 6.995, 19.736], [2.242, 1.9, 13.882], [6.337, 9.59, 15.106]]}, "structure_after_r2SCAN": {"cell_angstrom": [10.5, 10.5, 30.0], "elements": "O Si Si O O Si Si O O Si O O O O O O Si Si O O O O O Si O O O O O Si O O Si Si Si O O O O O Si O Si O O Si O Si O O O O O O Si Si Si O Si O Si O O O O O Si Si Si O O O O O Hf O O O O O Hf O Hf O Hf O O O O Hf O O O O O Hf O Hf Hf O Hf O O Hf Hf O O O O Hf O O Hf O O Hf Hf O Hf Hf O Hf Hf O O O Hf O O O O Hf O Hf O O Hf Hf O O O O O O O O O Bi Bi Bi O O O O O La Bi Bi O O O O La Bi", "tags": "10001001011011011111001100001111101001110010110010011001110010110010011122221221212122121122222112222121121211221221121211111121211221122211111111111111111111111111", "positions_angstrom": [[1.428, 3.327, 11.102], [0.858, 0.258, 6.796], [0.683, 7.931, 6.448], [0.767, 7.976, 8.078], [6.967, 2.408, 13.371], [5.648, 7.048, 6.702], [1.409, 3.101, 6.861], [4.703, 6.019, 12.821], [6.904, 7.275, 5.65], [4.482, 2.61, 10.004], [0.274, 7.452, 13.702], [8.52, 2.298, 8.323], [5.642, 1.887, 9.11], [8.424, 6.503, 14.298], [2.857, 6.079, 8.168], [0.351, 1.333, 10.198], [3.814, 7.078, 13.709], [5.625, 1.751, 12.668], [8.88, 7.468, 11.802], [1.864, 8.751, 10.398], [10.346, 3.455, 6.603], [1.143, 9.414, 5.914], [5.16, 2.751, 11.477], [9.202, 7.671, 13.408], [4.306, 6.373, 6.047], [8.108, 4.556, 7.102], [7.948, 8.412, 7.735], [8.141, 2.042, 5.85], [5.937, 8.111, 11.862], [7.232, 2.367, 9.351], [9.872, 5.149, 11.21], [2.042, 5.734, 10.608], [5.593, 6.539, 11.545], [8.178, 8.204, 6.114], [5.63, 9.555, 11.155], [1.36, 10.481, 8.319], [1.685, 6.778, 5.92], [3.135, 1.696, 10.109], [6.433, 9.5, 9.749], [1.855, 10.509, 12.423], [8.206, 0.493, 6.404], [6.148, 6.028, 7.851], [8.116, 2.128, 14.481], [6.993, 0.261, 7.499], [1.259, 4.743, 13.032], [2.661, 9.346, 11.687], [1.627, 2.932, 8.448], [8.802, 3.104, 6.927], [9.892, 9.379, 9.753], [5.395, 8.51, 7.432], [6.852, 3.969, 9.353], [7.84, 1.653, 10.638], [4.606, 6.457, 10.257], [9.749, 0.4, 6.918], [2.838, 5.842, 6.574], [1.608, 2.232, 9.896], [8.556, 6.116, 10.963], [7.021, 5.736, 11.534], [6.639, 9.308, 8.167], [1.596, 1.596, 6.228], [0.97, 4.84, 11.45], [2.412, 4.269, 6.288], [4.069, 9.783, 10.983], [8.769, 9.162, 13.86], [9.667, 7.594, 5.925], [8.064, 9.692, 5.409], [3.357, 5.58, 9.635], [0.899, 9.18, 9.169], [7.376, 5.182, 8.419], [8.339, 6.12, 9.356], [4.388, 1.628, 13.666], [3.954, 4.075, 9.535], [4.411, 6.523, 22.459], [4.081, 8.272, 24.27], [2.933, 10.022, 23.844], [6.89, 4.773, 24.224], [2.96, 1.527, 20.316], [9.334, 8.275, 24.267], [6.933, 10.026, 22.264], [7.112, 8.612, 16.518], [0.269, 1.273, 22.738], [5.426, 5.008, 20.558], [5.526, 4.772, 22.746], [2.664, 8.398, 16.99], [2.936, 3.022, 23.842], [1.638, 4.778, 24.22], [1.684, 0.489, 15.486], [6.939, 6.517, 22.262], [10.012, 6.355, 18.243], [10.023, 10.39, 19.095], [4.409, 3.023, 22.451], [4.407, 10.025, 22.46], [9.66, 6.526, 22.454], [1.636, 1.273, 24.21], [9.333, 4.778, 24.271], [4.23, 6.617, 20.212], [-0.075, 8.091, 20.253], [8.189, 6.523, 23.847], [5.524, 1.275, 22.749], [9.331, 1.268, 24.266], [8.187, 3.024, 23.852], [4.637, 10.21, 15.942], [1.683, 3.027, 22.258], [1.511, 3.04, 20.119], [6.3, 9.966, 20.012], [6.939, 3.023, 22.266], [8.049, 9.709, 19.16], [9.659, 3.027, 22.462], [0.214, 1.322, 20.439], [3.856, 6.727, 16.621], [9.653, 10.023, 22.449], [6.892, 8.272, 24.216], [2.648, 3.852, 17.138], [1.683, 10.02, 22.257], [1.688, 6.522, 22.258], [4.592, 2.181, 19.144], [1.175, 7.645, 18.262], [4.078, 1.277, 24.27], [9.447, 6.199, 20.173], [2.935, 6.522, 23.845], [4.873, 7.498, 14.923], [8.295, 7.725, 17.726], [6.558, 5.075, 18.868], [0.359, 4.747, 20.64], [5.807, 1.275, 20.617], [2.06, 5.933, 17.312], [0.274, 4.777, 22.743], [8.369, 4.504, 19.498], [1.64, 8.275, 24.214], [4.32, 4.8, 16.467], [3.257, 3.842, 19.322], [8.187, 10.022, 23.846], [6.89, 1.277, 24.225], [3.005, 10.474, 16.838], [1.528, 9.962, 18.636], [4.08, 4.768, 24.265], [0.273, 8.276, 22.739], [5.522, 8.274, 22.746], [9.643, 1.702, 14.042], [5.27, 8.305, 20.633], [3.443, 1.936, 17.46], [9.65, 1.11, 17.655], [0.892, 3.328, 18.241], [3.14, 8.183, 12.771], [4.999, 6.593, 18.385], [8.243, 3.549, 15.331], [7.509, 5.752, 17.017], [6.892, 5.262, 15.026], [0.734, 5.661, 14.802], [9.895, 10.428, 15.425], [1.683, 3.56, 15.472], [2.742, 6.392, 14.721], [2.525, 7.363, 19.696], [7.684, 0.876, 15.442], [4.71, 10.448, 18.797], [9.221, 3.39, 17.628], [2.906, 9.926, 20.3], [9.417, 0.285, 11.208], [10.023, 8.814, 17.505], [6.132, 0.242, 12.156], [6.135, 3.221, 18.354], [7.65, 6.971, 19.452], [2.114, 2.013, 13.616], [6.282, 9.593, 14.867]]}, "run_times": ["melt and quench of 2 cells with the learned potential PET-MAD, 64 runs (164 atoms): 2,636 to 8,797 s each on 4 vCPUs (AMD EPYC, Intel Xeon).", "r²SCAN relaxation, 127 runs (164 atoms): 116 to 1,249 s each on 16 vCPUs (AMD EPYC, Intel Xeon).", "HSE06 single point, 4 runs (164 atoms): 659 to 1,110 s each on 16 vCPUs (Intel Xeon)."]}